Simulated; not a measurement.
{"material": "amorphous Mg₀.₇Hf₀.₃O₁.₃ on monolayer MoS₂", "family": "amorphous insulators on monolayer channels", "design": {"channel": "MoS2", "host": "Mg", "guest": "Hf", "share": 0.3, "nitrogen": 0}, "what": "one periodic stack of amorphous Mg₀.₇Hf₀.₃O₁.₃ and monolayer MoS₂, with two interfaces", "formula": "Hf17Mg39Mo12H8O77S24", "method": "A stack is periodic, with one perfect trigonal prismatic sheet of 12 formula units between the two faces of a film of the insulator. The film was melted and quenched alone by the learned potential PET-MAD, with every mass set to 25 u, and four hydrogens on each face, which extra anions balance (two H₂O in an oxide). Restraints kept it within 21 Å, the anions apart, and each hydrogen on an anion near its face. That potential, with D3's dispersion, laid the sheet on the film and set the stack's height. Then r²SCAN+rVV10 relaxed its atoms for up to about eight steps at Γ, and r²SCAN at one other k-point lined up the sheet and the film's middle by the potentials at their atoms. The insulator's edges are medians over 6 cells of the glass alone, which PET-MAD quenched and r²SCAN relaxed. They are from PBE0 with 1/ε∞ of exact exchange, in one snapshot of PET-MAD's zero-point and 300 K vibrations. The sheet is cut from the 2H crystal, as r²SCAN+rVV10 relaxes that. Its edges are the free sheet's in HSE06, each moved as spin–orbit coupling moves r²SCAN's. The code is our DFT code, but for the crystal, the spin–orbit shifts and the glass's ε∞, which are VASP's.", "check_against_measurements": {"summary": "This method failed its check, against 20 barriers for holes by photoemission on MoS₂ and WS₂ of one or more layers. A change of insulator was 1.31 eV off (root mean square), where 0.5 was allowed and predicting no change gives 1.28. The values were 1.0 eV off, and the worst, one each of TiO₂ and ZnO, 2.5 eV. Three changes of channel on silica were 0.95 eV off, against 0.57. Six conduction edges by internal photoemission were from 0.4 eV too low to 1.4 eV too high. These figures are from before hydrogen was tethered to the anions in the melt. The channel's gap, which the barrier for electrons subtracts, is unchecked, as are the density, the permittivity and the bonds.", "properties": {}}, "caveats": ["The barriers rest on the dipoles of the film's faces, which the potential and the assumed amount of hydrogen set, and the standard errors leave that out. The potential feels no long-range field, and nothing keeps a film unpolarised. So a stack's barriers are for the film's middle, between faces whose own can differ by 2 eV. An insulator that is grown on a sheet may meet it quite differently, and its screening of the sheet's gap isn't included.", "A stack has a gap if r²SCAN gives it over 0.3 eV at its one k-point. The others are averaged in, and the mean is unsound if they are the majority.", "By our own rule, a cell is partly crystallised if its cations' strongest Bragg peak is over half a perfect crystal's. Glassy ones have 0.15 to 0.4 of it, and some lie between.", "The hybrid's gaps of these glasses can miss those of real films by about 2 eV either way. Silica's is 9.9 eV against a measured 8.9 (Afanas'ev and Stesmans, 2000).", "The quick quench leaves defects in some films, such as molecules of water, or silicon with under four anions."], "this_stack": {"electron_barrier_ev": 2.962, "hole_barrier_ev": 0.946, "r2scan_gap_at_one_k_point_ev": 1.518}, "mean_of_all_stacks": {"electron_barrier_ev": 3.022, "hole_barrier_ev": 0.886, "percent_with_a_gap": 100.0}, "partly_crystallised": false, "strongest_bragg_peak_of_the_cations": 0.235, "closest_pair_across_without_hydrogen": {"atoms": "S–O", "angstrom": 2.63}, "hydrogens_on_no_anion": 0, "oxygens_with_two_or_more_hydrogens": 0, "quench_ps": 15.0, "structure_from_learned_potential": {"lattice_angstrom": [[11.0, 0.0, 0.0], [-5.5, 9.526, 0.0], [0.0, 0.0, 23.829]], "sites_fractional": [["Mo", 0.1649, 0.6491, 0.0717], ["S", 0.8315, 0.3149, 0.0059], ["S", 0.8296, 0.3114, 0.1361], ["Mo", 0.3306, 0.9819, 0.0716], ["S", 0.9986, 0.6502, 0.0068], ["S", 0.0002, 0.6497, 0.1372], ["Mo", 0.1644, 0.1491, 0.0718], ["S", 0.831, 0.8128, 0.0083], ["S", 0.8309, 0.8162, 0.1385], ["Mo", 0.3301, 0.4827, 0.072], ["S", 0.9976, 0.1484, 0.0064], ["S", 0.9977, 0.1492, 0.137], ["Mo", 0.4966, 0.8171, 0.0709], ["S", 0.1644, 0.4825, 0.0064], ["S", 0.1631, 0.482, 0.1371], ["Mo", 0.4961, 0.3129, 0.0709], ["S", 0.1627, 0.9814, 0.0069], ["S", 0.1656, 0.9841, 0.1376], ["Mo", 0.664, 0.6504, 0.0725], ["S", 0.3312, 0.3168, 0.0068], ["S", 0.3316, 0.3159, 0.1368], ["Mo", 0.8303, 0.9812, 0.0718], ["S", 0.4977, 0.6493, 0.0065], ["S", 0.4952, 0.653, 0.1363], ["Mo", 0.6633, 0.1471, 0.0707], ["S", 0.3297, 0.8155, 0.006], ["S", 0.3308, 0.8167, 0.1367], ["Mo", 0.8332, 0.4814, 0.0714], ["S", 0.4965, 0.1471, 0.0057], ["S", 0.4978, 0.1483, 0.1363], ["Mo", 0.9979, 0.8156, 0.0731], ["S", 0.6656, 0.4837, 0.0071], ["S", 0.6631, 0.4795, 0.1344], ["Mo", 0.9978, 0.3151, 0.0715], ["S", 0.6646, 0.981, 0.0055], ["S", 0.6628, 0.9821, 0.1364], ["Mg", 0.0603, 0.2243, 0.4553], ["O", 0.5792, 0.366, 0.6666], ["Mg", 0.6678, 0.4863, 0.293], ["O", 0.957, 0.0297, 0.4822], ["Mg", 0.6978, 0.755, 0.708], ["O", 0.1918, 0.8391, 0.6045], ["Mg", 0.3741, 0.2338, 0.6267], ["Hf", 0.706, 0.8991, 0.8567], ["O", 0.2764, 0.5821, 0.4325], ["O", 0.099, 0.8242, 0.7345], ["Mg", 0.9987, 0.8743, 0.4482], ["O", 0.5986, 0.2889, 0.3018], ["O", 0.3529, 0.7913, 0.7874], ["Mg", 0.3727, 0.9218, 0.6536], ["Hf", 0.3762, 0.213, 0.4947], ["O", 0.8487, 0.115, 0.6004], ["O", 0.5259, 0.7155, 0.8587], ["O", 0.3757, 0.1013, 0.8], ["O", 0.9066, 0.2164, 0.7255], ["O", 0.5188, 0.5617, 0.46], ["O", 0.7497, 0.1044, 0.2743], ["O", 0.6398, 0.699, 0.6226], ["O", 0.0093, 0.5294, 0.7095], ["O", 0.6455, 0.8084, 0.5215], ["O", 0.0827, 0.9424, 0.3769], ["Mg", 0.5481, 0.0393, 0.5472], ["Mg", 0.8823, 0.573, 0.5084], ["O", 0.0623, 0.3422, 0.518], ["Mg", 0.0506, 0.9964, 0.5461], ["Mg", 0.1717, 0.1394, 0.3465], ["O", 0.6144, 0.0401, 0.855], ["O", 0.2858, 0.7125, 0.6707], ["O", 0.3897, 0.8751, 0.503], ["O", 0.7671, 0.4809, 0.4357], ["O", 0.9732, 0.7889, 0.5245], ["O", 0.8173, 0.477, 0.2409], ["O", 0.0096, 0.0587, 0.2947], ["Mg", 0.1122, 0.4612, 0.3518], ["Mg", 0.9484, 0.5828, 0.3898], ["Mg", 0.7208, 0.9023, 0.5994], ["Mg", 0.7603, 0.2825, 0.2673], ["Hf", 0.7518, 0.2868, 0.4461], ["Mg", 0.4364, 0.7192, 0.4828], ["O", 0.5722, 0.3469, 0.8801], ["Mg", 0.9801, 0.6329, 0.2772], ["Mg", 0.1723, 0.6919, 0.7476], ["Mg", 0.1143, 0.9272, 0.6615], ["O", 0.9787, 0.3644, 0.288], ["Mg", 0.3906, 0.259, 0.8427], ["O", 0.835, 0.6257, 0.336], ["Mg", 0.6736, 0.4711, 0.8162], ["O", 0.8728, 0.1113, 0.8283], ["Hf", 0.2337, 0.3787, 0.5689], ["O", 0.771, 0.6267, 0.7293], ["O", 0.7796, 0.9577, 0.6888], ["O", 0.1221, 0.6548, 0.3357], ["O", 0.3366, 0.4191, 0.6496], ["O", 0.089, 0.0897, 0.7069], ["O", 0.4975, 0.6468, 0.7228], ["Hf", 0.5092, 0.6487, 0.2955], ["O", 0.3668, 0.9451, 0.3722], ["Mg", 0.5068, 0.2202, 0.7362], ["Mg", 0.1895, 0.8795, 0.3287], ["O", 0.4826, 0.3853, 0.7781], ["Mg", 0.848, 0.7201, 0.5952], ["Mg", 0.3269, 0.7335, 0.3647], ["O", 0.0952, 0.4205, 0.6249], ["O", 0.3573, 0.2507, 0.3939], ["O", 0.1315, 0.2903, 0.3768], ["Hf", 0.3968, 0.6407, 0.7925], ["O", 0.6885, 0.083, 0.4836], ["Hf", 0.6439, 0.9674, 0.3317], ["O", 0.2632, 0.3171, 0.4795], ["Mg", 0.0825, 0.3966, 0.7125], ["Hf", 0.352, 0.4428, 0.4041], ["Mg", 0.6889, 0.5966, 0.4081], ["O", 0.7181, 0.5491, 0.5505], ["O", 0.7042, 0.8152, 0.3077], ["O", 0.1727, 0.1739, 0.5879], ["Mg", 0.0994, 0.5114, 0.4743], ["Mg", 0.0181, 0.0713, 0.8765], ["O", 0.8012, 0.3573, 0.5251], ["Mg", 0.4865, 0.4623, 0.7059], ["Mg", 0.4592, 0.9865, 0.7997], ["O", 0.2984, 0.088, 0.2997], ["Mg", 0.9145, 0.3069, 0.5744], ["O", 0.478, 0.1728, 0.5616], ["O", 0.8446, 0.9199, 0.9079], ["O", 0.088, 0.6039, 0.5438], ["O", 0.9097, 0.6035, 0.6295], ["O", 0.8484, 0.6344, 0.843], ["O", 0.9526, 0.3988, 0.4125], ["Mg", 0.6573, 0.3544, 0.5848], ["O", 0.5621, 0.9689, 0.6211], ["O", 0.035, 0.8246, 0.2724], ["Mg", 0.2013, 0.0265, 0.7594], ["O", 0.0374, 0.9844, 0.808], ["O", 0.3175, 0.5392, 0.3317], ["O", 0.809, 0.7979, 0.416], ["Hf", 0.9147, 0.8632, 0.3226], ["O", 0.3748, 0.5948, 0.5585], ["O", 0.5491, 0.8439, 0.4122], ["Hf", 0.4676, 0.1636, 0.3584], ["O", 0.7337, 0.3573, 0.7692], ["Mg", 0.9267, 0.7744, 0.7844], ["Hf", 0.1825, 0.8145, 0.5182], ["O", 0.4344, 0.3755, 0.5559], ["O", 0.2043, 0.5015, 0.7747], ["O", 0.9491, 0.9132, 0.6165], ["O", 0.8258, 0.0483, 0.3808], ["Mg", 0.0013, 0.1039, 0.6384], ["O", 0.4636, 0.8059, 0.2978], ["O", 0.7672, 0.8473, 0.7852], ["O", 0.214, 0.2234, 0.8803], ["Hf", 0.0982, 0.6153, 0.6289], ["Mg", 0.4072, 0.6313, 0.6474], ["O", 0.5992, 0.0851, 0.7377], ["O", 0.2133, 0.0148, 0.4963], ["O", 0.3319, 0.073, 0.6804], ["O", 0.5227, 0.1961, 0.4482], ["O", 0.6395, 0.1341, 0.3761], ["Mg", 0.5017, 0.99, 0.4367], ["Mg", 0.937, 0.174, 0.3169], ["O", 0.5617, 0.5423, 0.2408], ["O", 0.0713, 0.6969, 0.4501], ["Hf", 0.5633, 0.5894, 0.5453], ["Hf", 0.7271, 0.1149, 0.6709], ["Hf", 0.9227, 0.0436, 0.7567], ["O", 0.7749, 0.3053, 0.6393], ["Hf", 0.7553, 0.9339, 0.4529], ["Hf", 0.7992, 0.4737, 0.6978], ["O", 0.5388, 0.5249, 0.3513], ["Mg", 0.7692, 0.2056, 0.7941], ["H", 0.3073, 0.1063, 0.2601], ["H", 0.8092, 0.4862, 0.2011], ["H", 0.0253, 0.3834, 0.252], ["H", 0.5828, 0.5598, 0.2015], ["H", 0.2342, 0.2935, 0.9084], ["H", 0.5979, 0.3673, 0.9187], ["H", 0.6018, 0.0762, 0.8901], ["H", 0.8602, 0.6647, 0.8813]]}, "structure_after_r2scan": {"lattice_angstrom": [[11.0, 0.0, 0.0], [-5.5, 9.526, 0.0], [0.0, 0.0, 23.829]], "sites_fractional": [["Mo", 0.1662, 0.6308, 0.0678], ["S", 0.8324, 0.2972, 0.0027], ["S", 0.8319, 0.2953, 0.1339], ["Mo", 0.3313, 0.9636, 0.0681], ["S", 0.9987, 0.6314, 0.0031], ["S", 0.0018, 0.6314, 0.1341], ["Mo", 0.1655, 0.1308, 0.0688], ["S", 0.8317, 0.7954, 0.0043], ["S", 0.8318, 0.7975, 0.1357], ["Mo", 0.3317, 0.4633, 0.0683], ["S", 0.9983, 0.1293, 0.0033], ["S", 0.9985, 0.1301, 0.1344], ["Mo", 0.4981, 0.7985, 0.0671], ["S", 0.1654, 0.4629, 0.0025], ["S", 0.1653, 0.4637, 0.1339], ["Mo", 0.4977, 0.2957, 0.0684], ["S", 0.1633, 0.9632, 0.003], ["S", 0.1662, 0.9647, 0.1346], ["Mo", 0.6653, 0.6318, 0.0694], ["S", 0.3326, 0.2968, 0.0032], ["S", 0.3322, 0.2972, 0.1344], ["Mo", 0.8316, 0.9626, 0.0689], ["S", 0.4992, 0.6302, 0.0024], ["S", 0.4953, 0.6337, 0.1326], ["Mo", 0.6651, 0.1299, 0.0683], ["S", 0.3311, 0.7977, 0.0017], ["S", 0.3322, 0.7977, 0.1334], ["Mo", 0.8338, 0.4639, 0.0687], ["S", 0.4984, 0.13, 0.0024], ["S", 0.4981, 0.1292, 0.134], ["Mo", 0.9981, 0.797, 0.0697], ["S", 0.667, 0.4656, 0.0044], ["S", 0.6642, 0.4619, 0.1326], ["Mo", 0.9987, 0.2965, 0.0684], ["S", 0.6669, 0.9643, 0.0024], ["S", 0.6639, 0.9629, 0.1338], ["Mg", 0.0622, 0.2301, 0.4567], ["O", 0.5791, 0.3713, 0.6669], ["Mg", 0.6695, 0.492, 0.2951], ["O", 0.9573, 0.0345, 0.4823], ["Mg", 0.6959, 0.7584, 0.7092], ["O", 0.1904, 0.845, 0.6056], ["Mg", 0.3755, 0.2384, 0.6273], ["Hf", 0.7032, 0.9003, 0.8572], ["O", 0.2743, 0.5835, 0.4324], ["O", 0.0951, 0.8289, 0.7352], ["Mg", 0.0015, 0.8779, 0.4485], ["O", 0.5938, 0.2943, 0.3021], ["O", 0.3484, 0.7942, 0.7891], ["Mg", 0.3704, 0.9276, 0.6544], ["Hf", 0.3757, 0.2159, 0.4956], ["O", 0.8479, 0.1203, 0.602], ["O", 0.5238, 0.7164, 0.8595], ["O", 0.3731, 0.1056, 0.8026], ["O", 0.9054, 0.2213, 0.7269], ["O", 0.519, 0.5676, 0.4604], ["O", 0.7525, 0.1078, 0.2734], ["O", 0.6381, 0.7022, 0.6237], ["O", 0.0089, 0.5336, 0.7116], ["O", 0.6485, 0.8129, 0.522], ["O", 0.0842, 0.9447, 0.3766], ["Mg", 0.5479, 0.0421, 0.5476], ["Mg", 0.8824, 0.5774, 0.5093], ["O", 0.0626, 0.3468, 0.5193], ["Mg", 0.0501, 0.001, 0.5463], ["Mg", 0.1727, 0.1427, 0.3473], ["O", 0.6067, 0.034, 0.8582], ["O", 0.2841, 0.7178, 0.6722], ["O", 0.3895, 0.8784, 0.5031], ["O", 0.7665, 0.4841, 0.436], ["O", 0.9735, 0.7937, 0.5256], ["O", 0.8208, 0.4748, 0.2428], ["O", 0.0111, 0.0628, 0.295], ["Mg", 0.1164, 0.4676, 0.355], ["Mg", 0.9507, 0.5873, 0.3911], ["Mg", 0.7278, 0.9071, 0.6005], ["Mg", 0.7588, 0.2841, 0.2779], ["Hf", 0.7525, 0.2912, 0.4472], ["Mg", 0.4365, 0.7219, 0.4829], ["O", 0.566, 0.3644, 0.8799], ["Mg", 0.9805, 0.6358, 0.2788], ["Mg", 0.1695, 0.6996, 0.7485], ["Mg", 0.1113, 0.9328, 0.6621], ["O", 0.9763, 0.3685, 0.2934], ["Mg", 0.3862, 0.2665, 0.8425], ["O", 0.8386, 0.6302, 0.3364], ["Mg", 0.671, 0.482, 0.8142], ["O", 0.8678, 0.1131, 0.8295], ["Hf", 0.2347, 0.3847, 0.5699], ["O", 0.7643, 0.6263, 0.7324], ["O", 0.7755, 0.961, 0.6906], ["O", 0.125, 0.6602, 0.3362], ["O", 0.3367, 0.4262, 0.6497], ["O", 0.085, 0.0912, 0.7071], ["O", 0.4956, 0.6531, 0.7237], ["Hf", 0.5116, 0.652, 0.2961], ["O", 0.3704, 0.9499, 0.3716], ["Mg", 0.5047, 0.2258, 0.7379], ["Mg", 0.1911, 0.8823, 0.3282], ["O", 0.4777, 0.3876, 0.777], ["Mg", 0.8477, 0.7244, 0.5955], ["Mg", 0.331, 0.7388, 0.3648], ["O", 0.0948, 0.4262, 0.6261], ["O", 0.358, 0.2554, 0.394], ["O", 0.1309, 0.2926, 0.3775], ["Hf", 0.394, 0.6448, 0.7931], ["O", 0.6882, 0.0862, 0.4832], ["Hf", 0.6463, 0.971, 0.3309], ["O", 0.2646, 0.3217, 0.4799], ["Mg", 0.0826, 0.4013, 0.7141], ["Hf", 0.3542, 0.4465, 0.4049], ["Mg", 0.6895, 0.6017, 0.4099], ["O", 0.7184, 0.5536, 0.551], ["O", 0.7063, 0.8185, 0.3074], ["O", 0.174, 0.1782, 0.5882], ["Mg", 0.1002, 0.5162, 0.4762], ["Mg", 0.0139, 0.0774, 0.8761], ["O", 0.8006, 0.3608, 0.5261], ["Mg", 0.4864, 0.4687, 0.7053], ["Mg", 0.457, 0.9907, 0.8014], ["O", 0.2993, 0.0913, 0.3001], ["Mg", 0.9147, 0.3117, 0.5757], ["O", 0.477, 0.176, 0.562], ["O", 0.8412, 0.9235, 0.91], ["O", 0.0871, 0.6086, 0.5453], ["O", 0.9088, 0.6097, 0.6317], ["O", 0.8463, 0.6403, 0.8452], ["O", 0.9537, 0.4032, 0.414], ["Mg", 0.6574, 0.3587, 0.5854], ["O", 0.5593, 0.9745, 0.6224], ["O", 0.0353, 0.8272, 0.2709], ["Mg", 0.2004, 0.0315, 0.7602], ["O", 0.0366, 0.9904, 0.8092], ["O", 0.3199, 0.5424, 0.3319], ["O", 0.8114, 0.8026, 0.4154], ["Hf", 0.9161, 0.8669, 0.3229], ["O", 0.3746, 0.5997, 0.5584], ["O", 0.5487, 0.847, 0.4115], ["Hf", 0.4674, 0.1672, 0.3594], ["O", 0.7319, 0.3628, 0.7707], ["Mg", 0.9243, 0.7792, 0.7858], ["Hf", 0.1827, 0.8191, 0.5194], ["O", 0.4346, 0.3802, 0.5564], ["O", 0.2044, 0.4987, 0.7777], ["O", 0.944, 0.9185, 0.6165], ["O", 0.8246, 0.0499, 0.3808], ["Mg", 0.0037, 0.1123, 0.6383], ["O", 0.4657, 0.8082, 0.2971], ["O", 0.7675, 0.8506, 0.7863], ["O", 0.2088, 0.2337, 0.8808], ["Hf", 0.0966, 0.6195, 0.6303], ["Mg", 0.4082, 0.6397, 0.6475], ["O", 0.5992, 0.0903, 0.74], ["O", 0.2131, 0.0186, 0.4965], ["O", 0.3309, 0.0786, 0.6823], ["O", 0.5224, 0.1986, 0.4484], ["O", 0.6443, 0.1432, 0.3743], ["Mg", 0.5032, 0.9934, 0.4369], ["Mg", 0.9423, 0.1793, 0.3203], ["O", 0.5734, 0.5533, 0.2396], ["O", 0.0721, 0.703, 0.4509], ["Hf", 0.5631, 0.593, 0.5461], ["Hf", 0.724, 0.1178, 0.6717], ["Hf", 0.9207, 0.0482, 0.757], ["O", 0.7739, 0.3097, 0.641], ["Hf", 0.7566, 0.9374, 0.4534], ["Hf", 0.7977, 0.4769, 0.6987], ["O", 0.542, 0.5298, 0.3516], ["Mg", 0.7705, 0.2126, 0.7934], ["H", 0.309, 0.1137, 0.2609], ["H", 0.8001, 0.4747, 0.2036], ["H", 0.0168, 0.3874, 0.2563], ["H", 0.6148, 0.5896, 0.2036], ["H", 0.2219, 0.3199, 0.8967], ["H", 0.6, 0.3841, 0.9176], ["H", 0.595, 0.0705, 0.8933], ["H", 0.8538, 0.6712, 0.8833]]}, "definitions": "The barrier for holes is the channel's valence edge less the insulator's, and that for electrons is the insulator's conduction edge less the channel's. By our own rule, the glass's valence edge passes over one filled level for every 20 anions, which in oxides usually puts it 0.2 to 0.7 eV under the highest, and with nitrogen can put it further. Its conduction edge passes over up to as many empty levels that are spread over fewer than ten atoms.", "run_times": ["r²SCAN and HSE06 on the channel in our DFT code, 2 runs (3 to 12 atoms): 8 to 30 s each on 16 vCPUs (AMD EPYC, Intel Xeon).", "melt, quench and vibrations of the glass with PET-MAD, 6 runs (115 atoms): 2,476 to 5,601 s each on 4 vCPUs (AMD EPYC).", "r²SCAN relaxation of the glass in our DFT code, 6 runs (115 atoms): 113 to 581 s each on 16 vCPUs (AMD EPYC, Intel Xeon).", "levels of the glass in our DFT code, once with HSE06 and twice with dielectric-dependent PBE0, 6 runs (115 atoms): 352 to 670 s each on 16 vCPUs (AMD EPYC, Intel Xeon).", "melt and quench of the film with PET-MAD, 16 runs (141 atoms): 2,370 to 2,700 s each on 4 vCPUs (AMD EPYC).", "relaxation of the sheet on the film with PET-MAD and D3, 16 runs (177 atoms): 572 to 743 s each on 4 vCPUs (AMD EPYC).", "r²SCAN+rVV10 relaxation of the stack in our DFT code, 16 runs (177 atoms): 87 to 175 s each on 16 vCPUs (AMD EPYC, Intel Xeon)."]}